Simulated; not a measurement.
{"formula": "LaRhAs2", "space_group": "Cmcm", "property": "band gap", "method": {"name": "HSE06, without phonons or spin–orbit coupling", "program": "dft", "known_error": "In our tests HSE06 closed several narrow gaps, of up to 0.3 eV, and an optical one of 0.75 eV. A zero can also be false where the real crystal has a lower symmetry."}, "structure": {"cell": {"a": 4.403, "b": 16.478, "c": 4.6}, "sites": [["La", "4c", 0, 0.1085, 0.25], ["Rh", "4c", 0, 0.3147, 0.25], ["As", "4c", 0, 0.4629, 0.25], ["As", "4c", 0, 0.7473, 0.25]], "relaxed_in": "r²SCAN", "starting_structure": "a calculated one from the Alexandria database"}, "values": {"band_gap_eV": 0.0}, "ground_state": {"method": "r²SCAN", "program": "dft", "energy_above_hull_meV_per_atom": 67, "band_gap_eV": 0.0, "magnetic_order": "none"}, "notes_on_the_results": {"notes": ["The remaining notes are on the crystal's structure and ground state.", "The crystal's relaxation began in space group P2_1/m with 8 atoms in the primitive cell, and ended within 0.03 Å of the higher symmetry of space group Cmcm."]}, "run_times": {"this_property": ["HSE06 single point with band energies (8 atoms, 96 k-points, bands at 10 k-points): 33 s on 16 vCPUs (AMD EPYC)."]}}